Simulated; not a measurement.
{"formula": "Hf2PtAl3", "space_group": "R-3m", "property": "surface energy and work function", "of": {"face": "(1 0 -1 1)", "terminations": ["PtAl2, with Hf at 1.61 Å beneath it as cut", "Hf, with Al at 0.54 Å beneath it as cut"]}, "method": {"name": "r²SCAN on a slab", "program": "dft", "known_error": "In our r²SCAN tests on four faces of Fe and Ni, work functions were 0.25 to 1.0 eV too low, and Fe's mean surface energy matched measurement; other magnets' are untested."}, "notes": ["The slab was started in the crystal's magnetic order, and no other was tried at the face.", "The surface stress is rough: in our test on one face of a metal, it went from 0.8 to 1.9 N/m with the mesh and the thickness.", "The slab's two sides differ, so its energy and stress are their means, and any pair of numbers is in the order of the terminations.", "The slab is bare and stoichiometric. A learned potential (PET-OMat) chose its cut and starting positions, from which r²SCAN relaxed it, with its middle held. A reconstruction may have been missed, and no other thickness was tried.", "The values leave out spin–orbit coupling."], "caution": "The crystal's structure or ground state is in some doubt; see the notes after the results.", "structure": {"cell": {"a": 5.267, "c": 12.598}, "sites": [["Hf", "6c", 0, 0, 0.3742], ["Pt", "3a", 0, 0, 0], ["Al", "9d", 0.5, 0, 0.5]], "relaxed_in": "r²SCAN", "starting_structure": "a calculated one, made by putting other elements into a structure from the Materials Project or the Crystallography Open Database and relaxing it with the learned potential PET-OMat", "slab": {"atoms": 36, "thickness_A": 12.9, "surface_cell": {"a": 5.27, "b": 8.93, "gamma": 90.0}}}, "values": {"mean_surface_energy_J_per_m2": 1.9, "work_function_eV": [4.64, 3.84], "mean_tensile_surface_stress_averaged_over_directions_N_per_m": 1.6, "outer_atoms_move_out_from_slab_middle_A": [{"Al": 0.04, "Pt": -0.27}, {"Hf": -0.22}]}, "ground_state": {"method": "r²SCAN", "program": "dft", "energy_above_hull_meV_per_atom": 9, "magnetic_order": "antiferromagnetic", "kind_of_order_is_decided_in_this_method": false}, "notes_on_the_results": {"notes": ["The cut breaks 25.5 Hf–Al (3.02 to 3.07 Å), 12.8 Hf–Pt (3.08 Å), 8.5 Al–Al (2.63 Å), 4.3 Hf–Hf (3.21 Å) and 4.3 Pt–Al (2.59 Å) bonds per nm², for the two new faces together.", "The remaining notes are on the crystal's structure and ground state.", "The crystal lies 9 meV per atom above another structure of this formula, one from our own calculations in space group Ama2.", "The magnetic order is undecided, since the lowest states are too close to rank with confidence. Only some starts reach its moments, and DFT often gives such a metal moments that the real one lacks, so this one's may not be real.", "Spin–orbit coupling takes the ground state's density of states at the Fermi level from 0.35 to 0.46 per eV per atom.", "Spin–orbit coupling takes the ground state's largest spin moment from 0.22 to 0.07 μB."]}, "run_times": {"this_property": ["The learned potential PET-OMat, first guess at the structure, which DFT may not use (12 atoms): 9 s on 4 vCPUs (AMD EPYC).", "The learned potential PET-OMat, screening and relaxations of candidate slabs, 4 runs (at most 96 atoms): from 47 s (1 face) to 3.7 min (12 faces) on 16 vCPUs (AMD EPYC), summing to 6.5 min.", "r²SCAN relaxation in a fixed cell, 4 runs (36 atoms, spin-polarised, cell with vacuum): from 81 s (28 k-points, 5 steps) to 8.9 min (28 k-points, 7 steps) on 16 vCPUs (AMD EPYC), summing to 16 min.", "r²SCAN relaxation in a fixed cell (24 atoms, 49 k-points, spin-polarised, cell with vacuum, 5 steps): 3.0 min on 4 vCPUs (AMD EPYC 9R45).", "r²SCAN single point, 4 runs (36 atoms, spin-polarised, cell with vacuum): from 3.1 min to 5.1 min (both of those: 66 k-points) on 16 vCPUs (AMD EPYC), summing to 16 min.", "r²SCAN single point, 4 runs (spin-polarised): from 3.2 min (12 atoms, 1,188 k-points) to 9.7 min (12 atoms, 1,232 k-points) on 4 vCPUs, summing to 22 min.", "Together these used 12 vCPU-hours.", "These runs were for 5 cuts of its faces together."]}}